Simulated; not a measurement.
{"formula": "K2ThO3", "space_group": "C2/m", "property": "band gap", "method": {"name": "HSE06, without phonons or spin–orbit coupling, but for the values that name the coupling", "program": "dft", "known_error": "In our tests on crystals other than halides to which it gave 4 to 6 eV, HSE06 missed 14 measured band gaps by 0.4 eV on average, nearly always too narrow, and 28 edges of absorption by as much, either way."}, "notes": ["The change that spin–orbit coupling makes to the gap is from HSE06 made self-consistent with it."], "values": {"band_gap_eV": 5.27, "gap_type": "direct", "valence_top_at": "Γ", "conduction_bottom_at": "Γ", "least_direct_gap_eV": 5.27, "band_gap_with_spin_orbit_eV": 5.06, "least_direct_gap_with_spin_orbit_eV": 5.06}, "structure": {"cell": {"a": 6.428, "b": 11.089, "c": 6.632, "beta": 109.3}, "sites": [["K", "2a", 0, 0, 0], ["K", "2d", 0, 0.5, 0.5], ["K", "4g", 0, 0.3436, 0], ["Th", "4h", 0, 0.1673, 0.5], ["O", "4i", 0.1851, 0, 0.6974], ["O", "8j", 0.2403, 0.1918, 0.3024]], "relaxed_in": "r²SCAN", "starting_structure": "a calculated one from the Alexandria database"}, "ground_state": {"method": "r²SCAN", "program": "dft", "energy_above_hull_meV_per_atom": 0, "band_gap_eV": 4.36, "band_gap_with_spin_orbit_eV": 4.18, "magnetic_order": "none"}, "run_times": {"this_property": ["HSE06 single point with band energies, 2 runs (12 atoms, 3×3×3 k-mesh): 12 s (bands at 1 k-point) and 18 s (bands at 7 k-points) on 16 vCPUs (Intel Xeon).", "HSE06+SOC single point with band energies (12 atoms, 3×3×3 k-mesh, bands at 1 k-point): 63 s on 16 vCPUs (Intel Xeon).", "Together these used 25 vCPU-minutes."]}}